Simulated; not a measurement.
{"formula": "Sr4NiGa3", "space_group": "Pmm2", "property": "plasma frequency and Fermi velocity", "method": {"name": "r²SCAN", "program": "The DFT code and BoltzTraP2 26.3.1", "known_error": "In our tests on 28 metals, its plasma frequencies missed the measured ones by 13% in the median and were mostly too high, most of all in the magnets Fe and FeSn, at 1.7 and 2.6 times the measured."}, "notes": ["BoltzTraP2 interpolated the bands from 990 irreducible k-points. The sums over the Fermi surface are at 300 K, without spin–orbit coupling. The plasma frequency is Drude's, unscreened. All electrons are taken to have one mean free path λ, which isn't calculated. Correlations that make electrons heavier are left out."], "values": {"plasma_frequency_eV": 2.62, "rms_fermi_velocity_1e5_m_per_s": 3.25, "resistivity_times_mean_free_path_1e-16_ohm_m2": 24.9, "lowest_plasma_frequency_eV": 1.84, "highest_plasma_frequency_eV": 3.05, "resistivity_times_mean_free_path_along_best_axis_1e-16_ohm_m2": 19.6, "resistivity_times_mean_free_path_along_worst_axis_1e-16_ohm_m2": 47.2}, "structure": {"cell": {"a": 4.37, "b": 4.751, "c": 11.526}, "sites": [["Sr", "1a", 0, 0, 0], ["Sr", "1b", 0, 0.5, 0.4899], ["Sr", "1c", 0.5, 0, 0.712], ["Sr", "1d", 0.5, 0.5, 0.2105], ["Ni", "1a", 0, 0, 0.314], ["Ga", "1b", 0, 0.5, 0.7949], ["Ga", "1c", 0.5, 0, 0.398], ["Ga", "1d", 0.5, 0.5, 0.9153]], "relaxed_in": "r²SCAN", "starting_structure": "a calculated one from the Alexandria database"}, "ground_state": {"method": "r²SCAN", "program": "dft", "energy_above_hull_meV_per_atom": 56, "magnetic_order": "none"}, "notes_on_the_results": {"notes": ["The plasma frequency is 3.05 eV along a, 2.82 along b and 1.84 along c, with a root mean square of 2.62. On their own k-mesh, these sums have 0.75 states per eV and atom at the Fermi level.", "The resistivity times λ is 19.6 × 10⁻¹⁶ Ω m² along a, 20.8 along b and 47.2 along c, with a harmonic mean of 24.9."]}, "run_times": {"this_property": ["r²SCAN single point with band energies (8 atoms, 192 k-points, bands at 64 k-points): 31 s on 4 vCPUs (AMD EPYC).", "r²SCAN single point with band energies, 6 runs (8 atoms, 192 k-points): from 10 s (bands at 168 k-points) to 39 s (bands at 990 k-points) on 16 vCPUs (AMD EPYC), summing to 2.2 min.", "BoltzTraP2, band interpolation and Boltzmann transport, 4 runs (8 atoms, 8 bands): from 2 s (64 irreducible k-points) to 6 s (990 irreducible k-points) on 4 vCPUs (AMD EPYC), summing to 15 s.", "Together these used 38 vCPU-minutes."]}}